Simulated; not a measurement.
{"formula": "CaBi2O5", "space_group": "C2/c", "property": "orbital make-up of the electronic states", "method": {"name": "r²SCAN, with Löwdin's projections of the states", "program": "our DFT code", "known_error": "In our tests on 61 crystals, our DFT code and VASP agreed within 0.05 eV on a centre and 1 point on a share nine times in ten, but another choice of orbitals often changes a share by 10 to 60% of itself, and typically moves a centre by 0.1 eV, or by 0.3 for an early metal's d and 0.7 for a metal's p."}, "notes": ["Our DFT code projects the states on free atoms' orbitals, made orthogonal by Löwdin's method, and our own script averages over energy, so counts and shares are approximate.", "A shell's centre is the mean energy of the middle 80% of its filled states, over all its element's atoms, and its marks are the means around their 10% and 90% points. Its count includes its share of the bonds, so a formally empty shell has one too.", "What a shell has below the lowest energy that is counted, as in the 2s bands of N, O and F, is left out, so its count can be short.", "Energies are from the valence-band top, and states are counted down to −12 eV, or −17 for Bi 6s. A shell may have gaps between its marks, so its centre is a mean and needn't be a level. Weight in a distant band can pull a mark far out, and the centre too.", "The shares of the highest filled and the lowest empty state are means over any states that are degenerate with them. Those within 0.3 eV can differ, since a flatter band nearby can outweigh that state.", "The rest of the states lies in shells that aren't named, such as most elements' outer s, or in no orbital, as between the atoms. Most metals' empty p shells aren't projected on, so their neighbours' counts and shares take in part of that weight.", "The empty d shell of Ca is projected on for the shares, and not for the counts.", "The d shell of Ca is wide enough to take in part of the neighbours' states, so its weight in the filled states can be too high.", "These states are calculated without spin–orbit coupling, which would split Bi 6p."], "caution": "The crystal's structure or ground state is in some doubt; see the notes after the results.", "values": {"filled_shells": {"Bi 6s": {"electrons_per_atom": 1.4, "centre_eV": -9.16, "lower_mark_eV": -10.8, "upper_mark_eV": -1.9}, "Bi 6p": {"electrons_per_atom": 1.2, "centre_eV": -4.59, "lower_mark_eV": -5.6, "upper_mark_eV": -3.1}, "O 2p": {"electrons_per_atom": 5.0, "centre_eV": -3.02, "lower_mark_eV": -5.8, "upper_mark_eV": -1.6}}, "shares_within_0.3_eV_of_the_valence_band_top_percent": {"O 2p": 68, "Bi 6s": 24, "Ca 3d": 2, "Bi 6p": 2, "the rest": 5}, "shares_within_0.3_eV_of_the_conduction_band_bottom_percent": {"O 2p": 63, "Bi 6s": 25, "Bi 6p": 4, "Ca 3d": 3, "the rest": 5}, "shares_of_the_highest_filled_state_percent": {"O 2p": 67, "Bi 6s": 26, "Ca 3d": 3, "Bi 6p": 1, "the rest": 3}, "shares_of_the_lowest_empty_state_percent": {"O 2p": 61, "Bi 6s": 25, "Bi 6p": 4, "Ca 3d": 4, "the rest": 6}}, "structure": {"cell": {"a": 12.846, "b": 11.474, "c": 11.177, "beta": 90.48}, "sites": [["Ca", "4e", 0, 0.1771, 0.25], ["Ca", "8f", 0.1659, 0.3601, 0.0715], ["Bi", "8f", 0.0033, 0.1419, 0.9424], ["Bi", "8f", 0.1613, 0.3656, 0.4316], ["Bi", "8f", 0.167, 0.3189, 0.7519], ["O", "4e", 0, 0.7386, 0.25], ["O", "8f", 0.0024, 0.2937, 0.4271], ["O", "8f", 0.0055, 0.0411, 0.1055], ["O", "8f", 0.1626, 0.4438, 0.6168], ["O", "8f", 0.1589, 0.2024, 0.5936], ["O", "8f", 0.1619, 0.2031, 0.9078], ["O", "8f", 0.1591, 0.4473, 0.8809], ["O", "8f", 0.1784, 0.2375, 0.2479]], "relaxed_in": "r²SCAN", "starting_structure": "a calculated one from the Materials Project"}, "ground_state": {"method": "r²SCAN", "program": "our DFT code", "energy_above_hull_meV_per_atom": 93, "magnetic_order": "none"}, "notes_on_the_results": {"notes": ["The remaining notes are on the crystal's structure and ground state.", "Another structure of this formula, one from the Materials Project in space group Pbca, lies 85 meV per atom below the crystal.", "The ground state's band edges weren't searched for again with spin–orbit coupling, so its gap with that may be too wide.", "In r²SCAN, a gap as narrow as this crystal's is often half the real one, or less."]}, "run_times": {"this_property": ["Our DFT code, r²SCAN single point with density of states, 2 runs (48 atoms, 48 k-points, 245-point k-mesh for the density of states): 2.6 to 3.0 min each on 16 vCPUs (AMD EPYC).", "Of these, the runs added for the analysis of the shells (methods run: r²SCAN) used 42 vCPU-minutes.", "Of these, the runs added for the analysis of the band edges (methods run: r²SCAN) used 48 vCPU-minutes.", "A calculation may also rest on runs that weren't added for it."]}}